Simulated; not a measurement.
{"formula": "RbHg2InCl8", "space_group": "P-1", "property": "Bader charges", "method": {"name": "r²SCAN+rVV10, with Bader's analysis of the density", "program": "our DFT code", "known_error": "In our tests on over 100 crystals, our DFT code's and VASP's mean charges of an element differed by 0.01 e in the median, and by about 0.3 e at most, in perchlorates, where our DFT code's match a calculation with all the electrons."}, "notes": ["Sites are numbered by element in the order of the structure's list, and are given only where an element's atoms differ by 0.05 e or more.", "A Bader charge is not an oxidation state: in a salt it's usually smaller, and in an alloy it also counts how the atoms share the space.", "Our own script averages the atoms' charges, and gives any maximum of the density on a bond between two like atoms of a non-metal or metalloid to those atoms.", "The values leave out spin–orbit coupling.", "The remaining notes are on the crystal's structure and ground state.", "The gap of a halide in r²SCAN+rVV10 is typically 25 to 35% too narrow, by our tests."], "structure": {"cell": {"a": 6.348, "b": 6.634, "c": 8.82, "alpha": 67.5, "beta": 81.29, "gamma": 85.46}, "sites": [["Rb", "1a", 0, 0, 0], ["Hg", "2i", 0.4685, 0.4494, 0.2426], ["In", "1b", 0, 0, 0.5], ["Cl", "2i", 0.0928, 0.6932, 0.7616], ["Cl", "2i", 0.2104, 0.8154, 0.3337], ["Cl", "2i", 0.3269, 0.2147, 0.5102], ["Cl", "2i", 0.4475, 0.2468, 1.0056]], "relaxed_in": "r²SCAN+rVV10", "starting_structure": "a calculated one from the Alexandria database"}, "values": {"mean_charges_e": {"Rb": 0.88, "Hg": 0.92, "In": 1.73, "Cl": -0.56}, "charges_of_unlike_sites_e": {"Cl1": -0.65, "Cl2": -0.64, "Cl3": -0.47, "Cl4": -0.47}, "mean_basin_volumes_Å3": {"Rb": 29.2, "Hg": 23.9, "In": 13.7, "Cl": 30.7}}, "ground_state": {"method": "r²SCAN+rVV10", "program": "our DFT code", "energy_above_hull_meV_per_atom": 58, "magnetic_order": "none"}, "run_times": {"this_property": ["Our DFT code, r²SCAN+rVV10 single point with Bader charges (12 atoms, 120 k-points): 14 s on 16 vCPUs (Intel Xeon)."]}}